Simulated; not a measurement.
{"formula": "Cs2AuO2", "space_group": "I4/mmm", "property": "magnetic ground state among collinear orders", "method": {"name": "r²SCAN+rVV10", "program": "dft", "known_error": "On insulators without a U in our tests, it told rightly whether a magnet has a net moment or is an antiferromagnet in 124 of 135, missed measured ordered moments by 0.4 μB on average, and gave an order to 9 of 22 that really have none. Its competing phases and elements may have used any of our builds. Put on one zero, their energies agreed within 0.13 meV per atom in nine of ten, but about one magnetic run in fifty ended in another state."}, "notes": ["The moments are spins alone, and a site's is that within a sphere whose radius is about 0.4 of its atom's shortest bond.", "The values with spin–orbit coupling rest on a further run, with no atom moved and the spins started along c. All the others leave it out.", "Where the moments lie on non-metals, the gap in r²SCAN+rVV10 can be far narrower than a hybrid functional's."], "caution": "Some of these results are doubtful; see the notes after them.", "structure": {"cell": {"a": 4.35, "c": 14.088}, "sites": [["Cs", "4e", 0, 0, 0.347], ["Au", "2a", 0, 0, 0], ["O", "4e", 0, 0, 0.1359]], "relaxed_in": "r²SCAN+rVV10", "starting_structure": "a calculated one from the Alexandria database"}, "values": {"magnetic_order": "antiferromagnetic", "kind_of_order_is_decided_in_this_method": false, "net_moment_μB_per_formula_unit": 0.0, "site_moments_μB": {"Au": [0.22, -0.22], "O": [0.34, -0.34]}, "with_spin_orbit": {"sizes_of_spin_moments_μB": {"Au": 0.23, "O": 0.33}}, "without_it_on_the_same_k_points": {"sizes_of_spin_moments_μB": {"Au": 0.22, "O": 0.34}}, "list_of_orders": [{"order": "the ground state's order (spins opposed in all of the Au–Au pairs at 4.26 Å, all at 4.43 Å and half at 7.69 Å)", "energy_meV_per_magnetic_atom": -0.4}, {"order": "parallel spins", "energy_meV_per_magnetic_atom": 0}, {"order": "spins opposed in none of the Au–Au pairs at 4.26 Å, none at 4.43 Å and all at 7.69 Å", "energy_meV_per_magnetic_atom": 0.2}, {"order": "spins opposed in all of the Au–Au pairs at 4.26 Å, none at 4.43 Å and half at 7.69 Å", "energy_meV_per_magnetic_atom": 0.5}]}, "ground_state": {"method": "r²SCAN+rVV10", "program": "dft", "energy_above_hull_meV_per_atom": 26}, "notes_on_the_results": {"notes": ["By their coarse meshes of k-points, the list's energies can be several meV off.", "The magnetic order is undecided, since the lowest states are too close to rank with confidence. One of them has a net moment of 1.0 μB per formula unit, and the values are for another. Spins are opposed in all of the Au–Au pairs at 4.35 Å and in none at 6.15 Å. The spins form alternating (110) layers, 3.1 Å apart. DFT often gives a metal weak moments that the real one lacks, so this one's may not be real.", "This is the lowest state found from 14 collinear starts. The list's distances and energies, per Au, are from rougher runs with fewer k-points, on one structure close to the final one. With the two compared states relaxed and with the full k-points, this state lies 0.4 meV per Au below parallel spins. The list leaves out further states, from +0.7 up.", "The starting structure's symmetry leaves electrons in a partly filled degenerate level, so strains that split it were tried too, and led to this state. Parallel spins weren't found with the same distortion, so the small difference between the two may hold more than a coupling of the spins.", "A distortion to a lower symmetry strains the crystal by up to 2.0%, which is averaged out in the structure that is given."]}}